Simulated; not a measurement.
{"formula": "RhSbSe", "space_group": "Pmn2_1", "property": "relaxed structure and formation energy", "method": {"name": "r²SCAN", "program": "dft", "known_error": "On compounds other than oxides and halides in our tests, it missed measured formation enthalpies by 0.06 eV per atom and volumes by 1.6% on average. Its competing phases and elements may have used any of our builds. Put on one zero, their energies agreed within 0.13 meV per atom in nine of ten, but about one magnetic run in fifty ended in another state."}, "notes": ["A learned potential took the relaxation's first steps, and DFT finished it. No distortion of lower symmetry was looked for, except any that an order of spins or orbitals brings, so the crystal may be unstable against one.", "The values with spin–orbit coupling rest on a further run, with no atom moved. All the others leave it out.", "The hull is built from a list of measured and predicted phases of these elements, in the same method. Most of those were relaxed by a learned potential and then loosely by DFT, which in a few left the potential's cell as it was.", "In our tests the cohesive energies of 22 transition metals missed by 0.4 eV per atom on average, and a compound carries its elements' errors in proportion.", "The states at the Fermi level are averaged over about 0.1 eV.", "The formation energy is relative to fcc Rh, rhombohedral Sb and trigonal Se."], "structure": {"cell": {"a": 3.895, "b": 5.142, "c": 6.226}, "sites": [["Rh", "2a", 0, 0.2431, 0], ["Sb", "2a", 0, 0.4635, 0.372], ["Se", "2a", 0, 0.0481, 0.6276]], "relaxed_in": "r²SCAN", "before_relaxation": {"source": "a calculated one from the Alexandria database", "space_group": "Pmn2_1", "cell": {"a": 3.932, "b": 5.159, "c": 6.264}, "sites": [["Rh", "2a", 0, 0.2409, 0], ["Sb", "2a", 0, 0.4653, 0.371], ["Se", "2a", 0, 0.0469, 0.6281]]}}, "values": {"formation_energy_eV_per_atom": -0.624, "energy_above_hull_meV_per_atom": 13, "cohesive_energy_eV_per_atom": 4.13, "band_gap_eV": 0.0, "states_at_fermi_level_per_eV_per_atom": 0.06, "unenhanced_sommerfeld_coefficient_mJ_per_K2_per_mol_of_atoms": 0.15, "density_g_per_cm3": 8.09, "volume_Å3_per_atom": 20.78, "magnetic_order": "none", "formation_energy_with_spin_orbit_eV_per_atom": -0.62, "band_gap_with_spin_orbit_eV": 0.0, "states_at_fermi_level_with_spin_orbit_per_eV_per_atom": 0.06, "dimensions_of_bonding": 3, "is_polar": true, "nearest_neighbours_Å": {"Rh–Se": 2.53, "Rh–Sb": 2.58}, "neighbours": {"Rh": "3 Se (1 at 2.53 and 2 at 2.58 Å) and 3 Sb (1 at 2.58 and 2 at 2.59 Å)", "Sb": "3 Rh (1 at 2.58 and 2 at 2.59 Å) and 1 Se at 2.66 Å [1 more Se at 3.40 Å]", "Se": "3 Rh (1 at 2.53 and 2 at 2.58 Å) and 1 Sb at 2.66 Å [SeRh₃Sb tetrahedron, angles 98 to 121°]"}, "shortest_distances_of_other_pairs_Å": {"Sb–Sb": 3.69, "Rh–Rh": 3.89}, "lowest_mixture_of_other_formulas": [{"formula": "RhSb2", "space_group": "P2_1/c", "share_of_atoms": 0.5, "formation_energy_eV_per_atom": -0.505, "structure_is_from": "the Materials Project"}, {"formula": "RhSe2", "space_group": "Pnma", "share_of_atoms": 0.5, "formation_energy_eV_per_atom": -0.517, "structure_is_from": "the Materials Project"}], "energy_above_that_mixture_meV_per_atom": -113}, "measured": ["Measured on RhSbSe (pyrite type, P213): density 8.56 g/cm³ (298 K, ordered, X-ray density)."], "notes_on_the_results": {"notes": ["Through its 3 Se, Rh shares corners with 6 Rh (Rh–Se–Rh 98 to 121°). That count leaves out Sb.", "The crystal lies 13 meV per atom above another structure of this formula, one from the Materials Project in space group P2_13. That structure has a formation energy of −0.637 eV per atom and 20.1 Å³ per atom, and is listed with 12 atoms in its primitive cell. On its own mesh of k-points, that structure's gap is 0.9 eV in r²SCAN (a full calculation, which looks between those k-points, may find it up to 1 eV narrower, or closed). The Materials Project or the COD lists a sample in that space group.", "No lower state came from starting with parallel spins.", "It has no gap, as the valence and conduction bands overlap, by at least 0.24 eV.", "With spin–orbit coupling it has no gap, as the valence and conduction bands overlap by at least 0.29 eV. Without it there is none, as they overlap by at least 0.24 eV. The two overlaps come from different k-points, so a change in them needn't all be the coupling's."]}, "run_times": {"relaxation_and_ground_state": ["The learned potential PET-MAD, first guess at the structure, which DFT may not use (6 atoms): 15 s on 4 vCPUs (Intel Xeon).", "r²SCAN single point, 5 runs (6 atoms): from 11 s (72 k-points, spin-polarised) to 45 s (704 k-points) on 4 vCPUs (Intel Xeon), summing to 2.3 min.", "r²SCAN relaxation (6 atoms, 300 k-points, 7 steps): 46 s on 4 vCPUs (Intel Xeon).", "r²SCAN single point with band energies, 2 runs (6 atoms, 360 k-points): 11 s (bands at 307 k-points) and 30 s (bands at 940 k-points) on 16 vCPUs.", "r²SCAN single point with band energies, 2 runs (6 atoms, 360 k-points): 23 s (bands at 7 k-points) and 25 s (bands at 11 k-points) on 4 vCPUs (Intel Xeon).", "r²SCAN single point with density of states (6 atoms, 180 k-points, 1,440-point k-mesh for the density of states): 47 s on 4 vCPUs (Intel Xeon).", "r²SCAN+SOC single point with density of states (6 atoms, 180 k-points, 1,440-point k-mesh for the density of states): 42 s on 16 vCPUs (Intel Xeon).", "r²SCAN+SOC single point with band energies (6 atoms, 180 k-points, bands at 15 k-points): 9 s on 16 vCPUs (AMD EPYC).", "Together these used 44 vCPU-minutes."]}}